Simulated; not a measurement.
{"series": "Na on C's site in 3C-SiC, at each charge, as a scatterer of heat", "what_changes": "the charge", "about": "These values are gathered from the members' own records, and the series may have further members that aren't given here. A pair of members is compared in the methods that have both. The methods disagree on it if two put it in opposite orders, each by more than any stated margin, and it's otherwise too close to tell if one is within that margin. Signs are counted likewise. A percentage is null where the mean size is within the margin. Agreement between methods doesn't show that they're right.", "quantities": [{"quantity": "the thermal resistivity that 1e20 defects per cm³ add at 300 K, in m K/kW", "methods_and_checks": ["Each value is from VASP's force constants in that method, our T-matrix for one defect, and phono3py's Boltzmann equation, with our own sum over the three lowest branches. HSE06 and PBEsol take part of their force constants from r²SCAN, so the three aren't independent. Scattering by free carriers is left out, and for dopants that give them the measured added resistivity is typically four times r²SCAN's. For other impurities r²SCAN's is typically off by a factor of 1.6, either way. Both missed our pass mark of 1.5. Defects nearly always lower the conductivity, so the tally of signs says little here."], "members": [{"member": "a charge of +3", "note": "It's rough in every method, for a reason that its own record gives. In r²SCAN the guest has moved 1.0 Å off the site of the C that it replaces, so it isn't a plain substitution.", "r²SCAN": 5.97, "HSE06": 6.14, "PBEsol": 5.33}, {"member": "a charge of +2", "note": "It's rough in every method, for a reason that its own record gives. In r²SCAN the guest has moved 0.9 Å off the site of the C that it replaces, so it isn't a plain substitution.", "r²SCAN": 4.23, "HSE06": 4.39, "PBEsol": 4.6}], "agreement": {"all methods": {"on_each_member's_sign": {"agree": 2, "disagree": 0}, "on_each_pair's_order": {"agree": 1, "disagree": 0}}, "HSE06 against r²SCAN": {"on_each_member's_sign": {"agree": 2, "disagree": 0}, "on_each_pair's_order": {"agree": 1, "disagree": 0}, "mean_difference": 0.165, "mean_absolute_difference_as_percent_of_the_mean_size": 3.2, "mean_absolute_difference_in_changes_between_members_as_percent_of_their_mean_size": 0.6}, "PBEsol against r²SCAN": {"on_each_member's_sign": {"agree": 2, "disagree": 0}, "on_each_pair's_order": {"agree": 1, "disagree": 0}, "mean_difference": -0.135, "mean_absolute_difference_as_percent_of_the_mean_size": 9.9, "mean_absolute_difference_in_changes_between_members_as_percent_of_their_mean_size": 58.0}}}, {"quantity": "the fall in the conductivity, as a mean over directions, at 300 K with 1e20 defects per cm³, in per cent", "methods_and_checks": ["Each value is from VASP's force constants in that method, our T-matrix for one defect, and phono3py's Boltzmann equation, with our own sum over the three lowest branches. HSE06 and PBEsol take part of their force constants from r²SCAN, so the three aren't independent. Scattering by free carriers is left out, and for dopants that give them the measured added resistivity is typically four times r²SCAN's. For other impurities r²SCAN's is typically off by a factor of 1.6, either way. Both missed our pass mark of 1.5. Defects nearly always lower the conductivity, so the tally of signs says little here."], "members": [{"member": "a charge of +3", "note": "It's rough in every method, for a reason that its own record gives. In r²SCAN the guest has moved 1.0 Å off the site of the C that it replaces, so it isn't a plain substitution.", "r²SCAN": 74.0, "HSE06": 76.1, "PBEsol": 71.1}, {"member": "a charge of +2", "note": "It's rough in every method, for a reason that its own record gives. In r²SCAN the guest has moved 0.9 Å off the site of the C that it replaces, so it isn't a plain substitution.", "r²SCAN": 66.9, "HSE06": 69.4, "PBEsol": 68.0}], "agreement": {"margin": 1.0, "all methods": {"on_each_member's_sign": {"agree": 2, "disagree": 0}, "on_each_pair's_order": {"agree": 1, "disagree": 0}}, "HSE06 against r²SCAN": {"on_each_member's_sign": {"agree": 2, "disagree": 0}, "on_each_pair's_order": {"agree": 1, "disagree": 0}, "mean_difference": 2.3, "mean_absolute_difference_as_percent_of_the_mean_size": 3.3, "mean_absolute_difference_in_changes_between_members_as_percent_of_their_mean_size": 5.6}, "PBEsol against r²SCAN": {"on_each_member's_sign": {"agree": 2, "disagree": 0}, "on_each_pair's_order": {"agree": 1, "disagree": 0}, "mean_difference": -0.9, "mean_absolute_difference_as_percent_of_the_mean_size": 2.8, "mean_absolute_difference_in_changes_between_members_as_percent_of_their_mean_size": 56.3}}}, {"quantity": "the guest's mean stiffness against being moved alone, as a change in per cent from that of the atom that it replaces", "methods_and_checks": ["Each value is from VASP's force constants in that method, our T-matrix for one defect, and phono3py's Boltzmann equation, with our own sum over the three lowest branches. HSE06 and PBEsol take part of their force constants from r²SCAN, so the three aren't independent. Scattering by free carriers is left out, and for dopants that give them the measured added resistivity is typically four times r²SCAN's. For other impurities r²SCAN's is typically off by a factor of 1.6, either way. Both missed our pass mark of 1.5."], "members": [{"member": "a charge of +3", "note": "It's rough in every method, for a reason that its own record gives. In r²SCAN the guest has moved 1.0 Å off the site of the C that it replaces, so it isn't a plain substitution.", "r²SCAN": -63.0, "HSE06": -65.0, "PBEsol": -68.0}, {"member": "a charge of +2", "note": "It's rough in every method, for a reason that its own record gives. In r²SCAN the guest has moved 0.9 Å off the site of the C that it replaces, so it isn't a plain substitution.", "r²SCAN": -69.0, "HSE06": -70.0, "PBEsol": -70.0}], "agreement": {"margin": 2.0, "all methods": {"on_each_member's_sign": {"agree": 2, "disagree": 0}, "on_each_pair's_order": {"agree": 0, "disagree": 0, "too_close_to_tell": 1}}, "HSE06 against r²SCAN": {"on_each_member's_sign": {"agree": 2, "disagree": 0}, "on_each_pair's_order": {"agree": 1, "disagree": 0}, "mean_difference": -1.5, "mean_absolute_difference_as_percent_of_the_mean_size": 2.3, "mean_absolute_difference_in_changes_between_members_as_percent_of_their_mean_size": 16.7}, "PBEsol against r²SCAN": {"on_each_member's_sign": {"agree": 2, "disagree": 0}, "on_each_pair's_order": {"agree": 0, "disagree": 0, "too_close_to_tell": 1}, "mean_difference": -3.0, "mean_absolute_difference_as_percent_of_the_mean_size": 4.5, "mean_absolute_difference_in_changes_between_members_as_percent_of_their_mean_size": 66.7}}}]}